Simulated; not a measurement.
{"film": "amorphous Ga–Zn oxide (Ga:Zn = 2:1)", "defect": "one added H", "method": "Plane-wave PAW DFT in VASP 6.6.1, with the potentials In_d, Ga_d_GW, Zn, O and H, at 450 eV, in a periodic amorphous cell of about 72 metal atoms, made self-consistent at the one k-point (¼, ¼, ¼). Each run begins with a rough one in PBEsol, which in a charged cell gives a BRMIX warning, as it starts from neutral atoms. Every run is a single point at a structure that r²SCAN relaxed in our DFT code, in a cell that a learned potential had quenched. A defect's structure is a minimum from a search about one site. It needn't be the lowest there, nor its charge the stable one. The cell has one defect for about 100 O, and a uniform background cancels any charge. Its O are matched to the perfect film's by the least movement, which also names any vacant site, and a distance from the defect is from the nearest of that site and its H. r²SCAN and LAK are meta-GGAs, and HSE06 is a screened hybrid. A shift is a core electron's binding energy, as XPS sees it, less its element's mean in the perfect cell. An initial-state shift has no hole, and is that of the depth of r²SCAN's 1s level, for the metals too. A shift with the hole comes from the cost in total energy of taking an electron from one atom's O 1s, In 3d, Ga 2p or Zn 2p shell and out of the cell, while the valence electrons relax, without spin, and the atoms and the other core electrons are held. That cost less the 1s level's depth is set against its mean over eight O, or two atoms of that metal, drawn at random from the perfect cell, and the difference is added to the initial-state shift. A defect's cell is aligned with the perfect one on the levels of the half of the atoms that lie furthest from the defect. The atoms described are any hydroxyl's O, the nearest metal to any H on metal and, where electrons are trapped, the nearby metal or pair of metals whose spheres gain most s electrons in r²SCAN. Beside an H, those must also match the metals that hold the electrons in our DFT code. If that leaves no O or no metal, the most changed one is added, which is that within 4 Å whose 1s level the defect moves most, up or down. In, Ga and Zn count as bonded to O within 2.65, 2.35 and 2.5 Å, and to H within 2.45, 2.2 and 2.25, and H to O within 1.3.", "film's_making": "The film is modelled by 8 cubic, periodic and stoichiometric cells of 168 atoms, with no surface and no hydrogen of their own. A learned potential cooled each from a melt, at 10 K/ps from 1,900 to 700 K, at no pressure. r²SCAN relaxed the cells to zero pressure, though a cube keeps a shear stress of about 1 GPa, and aged them: it put a vacancy (neutral, and +2) or a proton at each O, or a hydride beside each metal atom, relaxed, undid that and relaxed again, and kept any form that was over 0.04 eV lower with no O–O or metal–metal bond. A wider search can still find lower ones. A sputtered or ALD film isn't made so, and its structure may differ.", "known_errors": "An initial-state shift can have the wrong sign beside a defect: in our first 450 or so defects, r²SCAN's hole added 0.4 to 1.0 eV at a hydroxyl, and took 0.3 to 1.0 eV from a metal with trapped electrons, 0.2 ± 0.1 from a hydride's metal and 0.1 ± 0.2 from an O beside a vacancy. Beside a charged defect that was alone, with no free carriers, the shifts would be roughly 0.2 eV higher for each positive charge and lower for each negative one, which can be 100% of them, and that isn't added. The few drawn atoms leave the zero of the shifts with a hole unsure by about 0.04 eV, or 8% of a shift of 0.5 eV. In five defects' cells, a cutoff of 600 eV or four k-points moved r²SCAN's shifts by at most 0.01 eV, or 2% of their mean size. Between gases, such shifts were within about 5% of those of PySCF with all electrons, though each metal had only two or three gases. No larger cell was tried, and no second code has repeated a film.", "lab_check": "Against hydroxyls' measured O 1s shifts in eight crystalline hydroxides and oxyhydroxides, r²SCAN's were 14% (0.16 eV) off on average, mostly too small, which passes our bar of 25%. LAK's and HSE06's were 12% off. In amorphous InGaZnO₄, ZnGa₂O₄ and ZnAl₂O₄, seven separations of O 1s from a metal's line, less the same in that metal's own oxide, were 92% (0.23 eV) off in r²SCAN, which misses that bar, though the sources themselves scatter by 0.1 to 0.3 eV. The shifts of metal–metal bonds in GaSe and InSe had the right sign and were 33% too small, but are too few for a test. No shift at a vacancy or a hydride was checked.", "series": "XPS shifts: added H atoms in amorphous Ga–Zn oxide (Ga:Zn = 2:1)", "cell": {"name": "cell 4, site 103", "atoms_with_no_defect": "Ga48 Zn24 O96", "side_Å": 12.8, "film's_density_g/cm³": 5.08}, "charge": "−1", "hydrogen_is": "a hydroxyl", "atoms_within_4_Å_of_the_defect_or_described_below,_by_their_numbers_in_this_cell,_xyz_in_Å": "H 168: 0.00 0.00 0.00; O 135: -0.09 -0.17 0.98; O 157: -0.02 0.35 -1.62; Ga 35: 0.14 1.41 1.93; Ga 11: -1.75 -1.10 1.29; O 97: 0.50 2.46 0.29; O 101: -2.58 0.22 0.03; Ga 38: 0.62 2.12 -1.54; Zn 53: -2.06 0.12 -1.88; O 103: -1.50 -2.54 0.12; Ga 28: 0.65 -0.79 -2.90; O 154: 2.26 -0.48 2.23; O 108: -1.64 2.18 1.99; O 153: -0.56 -1.98 2.72; O 102: 3.21 -1.06 -0.53; Ga 41: -2.62 2.20 0.20; Ga 17: 1.33 -2.07 2.46; O 164: 1.58 -3.13 0.99; O 119: 1.26 -2.48 -2.46; Zn 70: 2.40 -2.85 -0.78; O 151: 1.62 2.13 2.74; Ga 34: 3.72 -0.30 1.10; O 155: -0.51 0.78 3.78; O 110: 2.35 2.33 -2.10; Zn 49: -0.10 -3.90 0.45; O 94: -2.92 -0.42 2.70; Zn 52: -2.31 2.88 -2.24", "about_this_form": ["Its H is bonded as at charge +1, and metals nearby trap the two further electrons. Except in Ga-rich films with no In, such forms nearly always lie over their site's form at +1 in HSE06, even with the Fermi level at the conduction edge.", "The film doesn't go back once this defect is undone, so its changes include a lasting rearrangement."], "atoms": [{"line": "O 1s of atom 135", "is": "a hydroxyl's O", "neighbours_(and_how_many_O_each_metal_has)": "Ga at 1.86 Å (5 O), Ga at 1.93 Å (5 O); H at 0.994 Å", "from_the_defect_Å": 0.99, "in_the_perfect_film": "Ga at 1.83 Å (5 O), Ga at 1.85 Å (4 O), Zn at 1.99 Å (4 O)", "moved_from_there_Å": 0.84, "initial-state_shift_in_r²SCAN_eV": 0.51, "of_which_the_change_from_the_perfect_film_eV": 0.98, "shift_with_the_hole_eV": {"r²SCAN": 1.19, "LAK": 1.29, "HSE06": 1.21}}, {"line": "Ga 2p of atom 41", "is": "a metal with a share of the trapped electrons", "neighbours": "O at 1.86, 1.99 and 2.04 Å; nearest metal Zn at 2.56 Å", "from_the_defect_Å": 3.43, "in_the_perfect_film": "O at 1.81, 1.84, 2.01, 2.05 and 2.08 Å; nearest metal Ga at 2.87 Å", "moved_from_there_Å": 0.93, "s_electrons_gained_in_r²SCAN": 0.16, "initial-state_shift_in_r²SCAN_eV": -0.22, "of_which_the_change_from_the_perfect_film_eV": -0.06, "shift_with_the_hole_eV": {"r²SCAN": -0.66, "LAK": -0.66, "HSE06": -0.73}}, {"line": "Zn 2p of atom 52", "is": "a metal with a share of the trapped electrons", "neighbours": "O at 1.99, 2.00 and 2.06 Å; nearest metal Ga at 2.56 Å", "from_the_defect_Å": 4.32, "in_the_perfect_film": "O at 1.93, 1.93, 1.96 and 2.05 Å; nearest metal Zn at 3.01 Å", "moved_from_there_Å": 0.53, "s_electrons_gained_in_r²SCAN": 0.06, "initial-state_shift_in_r²SCAN_eV": 0.14, "of_which_the_change_from_the_perfect_film_eV": 0.77, "shift_with_the_hole_eV": {"r²SCAN": -0.34, "LAK": -0.38, "HSE06": -0.4}}], "other_atoms_within_4_Å": {"columns": "the atom (and its neighbours), its distance from the defect in Å, its initial-state shift in r²SCAN, and the change in that from the perfect film, in eV", "rows": ["O 157 (Ga2Zn) 1.66 0.45 0.70", "Ga 35 (5 O) 2.39 0.39 0.07", "Ga 11 (5 O, was 4 O) 2.43 0.42 0.16", "O 97 (Ga3) 2.53 0.19 0.12", "O 101 (Ga2Zn2, was GaZn2) 2.59 -0.41 0.33", "Ga 38 (4 O) 2.69 0.15 0.25", "Zn 53 (4 O) 2.79 0.07 0.46", "O 103 (Ga2Zn) 2.96 0.17 0.16", "Ga 28 (4 O) 3.07 0.01 0.36", "O 154 (Ga3) 3.21 0.16 -0.25", "O 108 (Ga3Zn) 3.37 0.60 0.28", "O 153 (Ga3) 3.41 0.04 -0.28", "O 102 (Ga2Zn) 3.42 -0.18 -0.01", "Ga 17 (4 O) 3.48 0.10 0.15", "O 164 (GaZn2) 3.64 -0.37 -0.13", "O 119 (Ga2Zn) 3.71 0.10 -0.12", "Zn 70 (4 O, was 3 O) 3.80 0.22 -0.12", "O 151 (Ga2Zn) 3.83 -0.06 -0.06", "Ga 34 (4 O, was 5 O) 3.90 -0.05 -0.10", "O 155 (Ga3) 3.90 -0.09 0.26", "O 110 (Ga2Zn) 3.92 0.05 0.03", "Zn 49 (4 O) 3.92 0.05 -0.02", "O 94 (Ga3) 4.00 0.42 0.07"]}, "initial-state_shifts_in_r²SCAN_of_the_cell's_95_O_other_than_a_hydroxyl's": {"mean_change_from_the_perfect_film_of_the_14_within_4_Å_eV": 0.08, "greatest_eV": {"here": 0.83, "at_the_same_sites_in_the_perfect_film": 1.01}, "number_over_+0.8_eV": {"here": 2, "at_the_same_sites_in_the_perfect_film": 1}}, "rough_addition_to_the_shifts_beside_the_defect_if_it_were_alone,_with_no_background_or_free_carriers,_as_a_point_charge_in_the_film's_calculated_static_permittivity_eV": -0.26, "mean_seconds_for_one_hole_on_16_vCPUs,_with_the_last_two_starting_from_r²SCAN's_orbitals": {"the start in PBEsol": 284, "r²SCAN": 297, "LAK": 331, "HSE06": 2557}, "run_times": ["r²SCAN ground state, with core levels and field gradients, in VASP, 2 runs (168 to 169 atoms): 353 to 762 s each on 16 vCPUs (AMD EPYC, Intel Xeon).", "single points with a core hole in r²SCAN, then LAK, then HSE06, in VASP, 3 runs (169 atoms): 3,053 to 3,847 s each on 16 vCPUs (AMD EPYC, Intel Xeon).", "LAK ground state, with core levels and field gradients, in VASP (169 atoms): 613 s on 16 vCPUs (AMD EPYC).", "HSE06 ground state, with core levels and field gradients, in VASP (169 atoms): 3,361 s on 16 vCPUs (AMD EPYC)."]}